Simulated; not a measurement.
{"formula": "C18H18N4NiO6", "space_group": "P-1", "property": "effective masses", "method": {"name": "r²SCAN+rVV10 without spin–orbit coupling or phonons, as the bare bands' conductivity masses, averaged over each edge's carriers at 300 K", "program": "The DFT code and BoltzTraP2 26.3.1", "known_error": "We have no test on magnets or on bands as narrow as its electrons' and holes', whose masses depend strongly on the functional, and whose real carriers often hop as small polarons."}, "notes": ["A carrier's mass is the harmonic mean over directions.", "The distance to the next band is the least at one k-point, among the states within 0.1 eV of the edge.", "A density-of-states mass is that of one band with both spins which would hold as many carriers.", "The moments are held in their order, which a real crystal may have lost at 300 K. Another order, even of nearly the same energy, can halve or double a heavy mass.", "Values are capped at 50 mₑ. A heavier mass is only rough, and the interpolation's noise can make it far too light.", "Coordinates of k are in the reciprocal axes of the conventional cell.", "The remaining notes are on the crystal's structure and ground state.", "Without a U, the gap in r²SCAN+rVV10 of a compound with moments on an open d shell can be several times too narrow.", "r²SCAN+rVV10 can choose the wrong magnetic order, or give one to a crystal that really has none."], "caution": "Some of these results are doubtful; see the notes after them.", "structure": {"cell": {"a": 6.868, "b": 8.457, "c": 8.707, "alpha": 99.91, "beta": 113.73, "gamma": 102.8}, "sites": [["N", "2i", 0.1334, 0.9864, 0.2519], ["N", "2i", 0.2656, 0.0645, 0.5415], ["H", "2i", 0.073, 0.6462, 0.0803], ["H", "2i", 0.1658, 0.4438, 0.2519], ["H", "2i", 0.1799, 0.2352, 0.3903], ["H", "2i", 0.2805, 0.9808, 0.909], ["H", "2i", 0.3188, 0.8468, 0.0108], ["H", "2i", 0.3172, 0.5332, 0.575], ["H", "2i", 0.316, 0.1362, 0.6664], ["H", "2i", 0.3782, 0.8254, 0.7348], ["H", "2i", 0.4148, 0.5433, 0.1349], ["Ni", "1a", 0, 0, 0], ["C", "2i", 0.138, 0.6844, 0.2215], ["C", "2i", 0.1703, 0.8488, 0.3116], ["C", "2i", 0.1902, 0.5725, 0.3191], ["C", "2i", 0.1917, 0.1106, 0.3928], ["C", "2i", 0.2544, 0.8971, 0.4952], ["C", "2i", 0.2755, 0.6231, 0.5022], ["C", "2i", 0.31, 0.7864, 0.5937], ["C", "2i", 0.3517, 0.279, 1.0026], ["C", "2i", 0.445, 0.4649, 0.04], ["O", "2i", 0.2004, 0.8805, 0.9299], ["O", "2i", 0.2338, 0.2324, 0.0764], ["O", "2i", 0.3928, 0.1788, 0.9015]], "relaxed_in": "r²SCAN+rVV10", "starting_structure": "a measured one from the Crystallography Open Database"}, "values": {"electron_mass_mₑ": 7.0, "electron_masses_by_direction_mₑ": {"at 4° from [110]": 3.1, "at 23° from [1−11]": 12, "at 14° from [011]": 34}, "electron_density_of_states_mass_mₑ": 6.1, "effective_density_of_conduction_states_at_300_K_per_cm3": 3.8e+20, "conduction_bottom_at": "zone-boundary point k = (0.5, 0, 0)", "distance_to_the_next_conduction_band_of_its_spin_eV": 0.91, "distance_to_the_conduction_bottom_of_the_other_spin_eV": 0.01, "hole_mass_mₑ": 4.1, "hole_masses_by_direction_mₑ": {"along [110]": 1.4, "at 18° from the normal to the ab plane": 31, "at 22° from [1−10]": "over 50"}, "hole_density_of_states_mass_mₑ": 4.9, "effective_density_of_valence_states_at_300_K_per_cm3": 2.7e+20, "valence_top_at": "zone-boundary point k = (0, 0, 0.5)", "distance_to_the_next_valence_band_of_its_spin_eV": 0.43, "distance_to_the_valence_top_of_the_other_spin_eV": 0.19}, "ground_state": {"method": "r²SCAN+rVV10", "program": "dft", "energy_above_hull_meV_per_atom": 156, "magnetic_order": "ferromagnetic", "kind_of_order_is_decided_in_this_method": false}, "notes_on_the_results": {"notes": ["Holes, whose edge lies at the zone-boundary point k = (0, 0, 0.5): 1.45 mₑ along [110], 31.4 at 18° from the normal to the ab plane and 120 at 22° from [1−10], with a harmonic mean of 4.12. Their density-of-states mass, that of one band with both spins which would hold as many carriers as all their valleys do, is 4.86 mₑ. At the edge's own wavevector, the next band of its spin lies 0.48 eV lower. Among the states within 0.1 eV of the edge, that vertical distance falls to about 0.43 eV. The other spin's edge lies about 0.19 eV lower.", "HSE06 puts the valence top in the other spin, so the holes' masses may differ from these.", "The remaining notes are on the crystal's structure and ground state.", "The magnetic order is undecided, since the lowest states are too close to rank with confidence.", "The gap depends on the order: in r²SCAN+rVV10 and on the same k-points, another state, with opposed spins and no net moment, has a gap that is 0.09 eV wider."]}, "run_times": {"this_property": ["r²SCAN+rVV10 single point with band energies, 4 runs (47 atoms, 96 k-points, spin-polarised): from 56 s (bands at 76 k-points) to 2.0 min (bands at 320 k-points) on 16 vCPUs (AMD EPYC), summing to 6.0 min.", "BoltzTraP2, band interpolation and Boltzmann transport (47 atoms, 6 bands, 338 irreducible k-points): 4 s on 4 vCPUs (Intel Xeon).", "Together these used 96 vCPU-minutes."]}}